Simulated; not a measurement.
{"formula": "Sc2AuAl3", "space_group": "Pmm2", "property": "Mössbauer parameters", "of": {"nucleus": "197Au"}, "method": {"name": "r²SCAN", "program": "dft", "known_error": "Those of linear gold(I) were 11 to 38% too small, and those of square-planar gold(III) up to 1.9 mm/s off, most of all where the measured one is near zero."}, "notes": ["Spin–orbit coupling is left out, which can move the gradients at and beside Au. In our tests it moved some heavy elements' by next to nothing, and Bi's in Bi₂Se₃ by over half.", "The line was fitted to shifts from −1.47 to +2.45 mm/s, so one outside that range may be further off."], "values": {"sites": {"Au": {"isomer_shift_mm_per_s": null, "quadrupole_splitting_mm_per_s": 3.61, "Vzz_1e21_V_per_m2": 33.8, "asymmetry": 0.21, "Vzz_axis": "along a"}}}, "structure": {"cell": {"a": 3.23, "b": 4.445, "c": 7.694}, "sites": [["Sc", "1a", 0, 0, 0], ["Sc", "1b", 0, 0.5, 0.4937], ["Au", "1c", 0.5, 0, 0.664], ["Al", "1c", 0.5, 0, 0.3325], ["Al", "1d", 0.5, 0.5, 0.1624], ["Al", "1d", 0.5, 0.5, 0.8275]], "relaxed_in": "r²SCAN", "starting_structure": "a calculated one, made by putting other elements into a structure from the Materials Project or the Crystallography Open Database and relaxing it with the learned potential PET-OMat"}, "ground_state": {"method": "r²SCAN", "program": "dft", "energy_above_hull_meV_per_atom": 43, "magnetic_order": "none"}, "notes_on_the_results": {"notes": ["The parameters are for atoms at rest. Velocities are for the γ ray of 77.3 keV. The splitting has the sign of eQVzz, for the ground level's tabulated quadrupole moment Q of +547 mb (Stone, IAEA, INDC(NDS)-0833, 2021).", "At Au the isomer shift comes out as +4.55 mm/s.", "By Löwdin's projections in the DFT code, Au's d orbitals hold 9.58 electrons, and dxy + dx²−y² − (dxz + dyz)/2 − dz² is −0.09, with z along the axis of Vzz. These counts move charge from anions to cations, so they compare only between sites with like neighbours, and to about 0.03 electron. A positive imbalance makes Vzz more positive, but uneven p orbitals, which aren't counted, often outweigh it.", "The isomer shift is against a source in Pt, from the density at the nucleus by a straight line that is fitted to the measured shifts of 12 sites. It misses those by nearly a fifth of their range, so the shift isn't given as a value.", "The remaining notes are on the crystal's structure and ground state.", "Another structure of this formula, one from Alexandria in space group P6_3/mmc, lies 22 meV per atom below the crystal."]}, "run_times": {"this_property": ["r²SCAN single point with electric field gradients (6 atoms, 3,584 k-points): 74 s on 4 vCPUs (Intel Xeon).", "r²SCAN single point with electric field gradients on a coarser k-mesh as a check (6 atoms, 1,680 k-points): 24 s on 4 vCPUs (Intel Xeon).", "r²SCAN single point (6 atoms, 800 k-points): 33 s on 4 vCPUs (Intel Xeon).", "Together these used 8.7 vCPU-minutes."]}}